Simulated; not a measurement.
{"series": "Ions by the loss of C6H6 from Cr(C6H6)(CO)ₙ, in the gas", "what_changes": "the number of CO ligands, n", "about": "These values are gathered from the members' own records, and the series may have further members that aren't given here. A pair of members is compared in the methods that have both. The methods disagree on it if two put it in opposite orders, each by more than any stated margin, and it's otherwise too close to tell if one is within that margin. Signs are counted likewise. A percentage is null where the mean size is within the margin. Agreement between methods doesn't show that they're right.", "quantities": [{"quantity": "the threshold at 0 K of dissociative ionisation, in eV", "methods_and_checks": ["A threshold is the least energy that an electron has to bring for the parts at rest, with no barrier or resonance calculated, and a negative one means that the step gives out energy. Single points in PySCF, in a triple-zeta basis with diffuse functions (quadruple zeta for CCSD(T)), on ωB97X-D3(BJ) structures, with a shared spin–orbit shift and, unless the value is vertical, zero-point energy. A member may never have been made. Each ion has the lowest form that any start reached. Other isomers weren't searched for, and may lie lower. The check that follows covers only the members that are marked as within it. On 16 measured thresholds of dissociative ionisation (of halomethanes, three hydrides and three carbonyls), ωB97M-V is off by a mean of 0.25 eV (2.1%), which passes the limit of 3% that was set beforehand, as do its trends."], "members": [{"member": "e⁻ + Cr(C6H6) → Cr⁺ + C6H6 + 2 e⁻", "ωB97M-V": 6.82, "PBE0-D3(BJ)": 7.26, "r²SCAN-D4": 7.63, "B2GP-PLYP-D3(BJ)": 7.02, "CCSD(T)": 7.09}, {"member": "e⁻ + Cr(C6H6)(CO)2 → Cr(CO)2⁺ + C6H6 + 2 e⁻", "note": "The methods disagree on the spin of Cr(C6H6)(CO)2: the singlet is lower in B2GP-PLYP-D3(BJ), by up to 1.10 eV. The relaxed Cr(C6H6)(CO)2 is taken as the triplet in every method. In the reference determinant of B2GP-PLYP-D3(BJ), Cr(C6H6)(CO)2 is a mixture of spins (⟨S²⟩ is 2.70, against 2.00 for a pure triplet), which makes B2GP-PLYP-D3(BJ) less sure.", "ωB97M-V": 7.35, "PBE0-D3(BJ)": 7.69, "r²SCAN-D4": 8.47, "B2GP-PLYP-D3(BJ)": 7.46}, {"member": "e⁻ + Cr(C6H6)(CO)3 → Cr(CO)3⁺ + C6H6 + 2 e⁻", "note": "ωB97M-V lies 0.48 eV outside the other functionals' range for this value, so the main value is unsure. In smaller compounds of transition metals where it did so, CCSD(T) usually lay towards the others.", "ωB97M-V": 8.38, "PBE0-D3(BJ)": 8.85, "r²SCAN-D4": 9.77, "B2GP-PLYP-D3(BJ)": 10.31}], "agreement": {"margin": 0.05, "all methods": {"on_each_member's_sign": {"agree": 3, "disagree": 0}, "on_each_pair's_order": {"agree": 3, "disagree": 0}}, "PBE0-D3(BJ) against ωB97M-V": {"on_each_member's_sign": {"agree": 3, "disagree": 0}, "on_each_pair's_order": {"agree": 3, "disagree": 0}, "mean_difference": 0.417, "mean_absolute_difference_as_percent_of_the_mean_size": 5.5, "mean_absolute_difference_in_changes_between_members_as_percent_of_their_mean_size": 8.3}, "r²SCAN-D4 against ωB97M-V": {"on_each_member's_sign": {"agree": 3, "disagree": 0}, "on_each_pair's_order": {"agree": 3, "disagree": 0}, "mean_difference": 1.11, "mean_absolute_difference_as_percent_of_the_mean_size": 14.7, "mean_absolute_difference_in_changes_between_members_as_percent_of_their_mean_size": 37.2}, "B2GP-PLYP-D3(BJ) against ωB97M-V": {"on_each_member's_sign": {"agree": 3, "disagree": 0}, "on_each_pair's_order": {"agree": 3, "disagree": 0}, "mean_difference": 0.747, "mean_absolute_difference_as_percent_of_the_mean_size": 9.9, "mean_absolute_difference_in_changes_between_members_as_percent_of_their_mean_size": 116.7}}}, {"quantity": "the threshold at 0 K of dissociative attachment, with the electron on what remains, in eV", "methods_and_checks": ["A threshold is the least energy that an electron has to bring for the parts at rest, with no barrier or resonance calculated, and a negative one means that the step gives out energy. Single points in PySCF, in a triple-zeta basis with diffuse functions (quadruple zeta for CCSD(T)), on ωB97X-D3(BJ) structures, with a shared spin–orbit shift and, unless the value is vertical, zero-point energy. A member may never have been made. Each ion has the lowest form that any start reached. Other isomers weren't searched for, and may lie lower. Thresholds of attachment aren't checked against measurements."], "members": [{"member": "e⁻ + Cr(C6H6) → Cr⁻ + C6H6", "ωB97M-V": -0.51, "PBE0-D3(BJ)": -0.12, "r²SCAN-D4": -0.06, "B2GP-PLYP-D3(BJ)": -0.21, "CCSD(T)": -0.32}, {"member": "e⁻ + Cr(C6H6)(CO)2 → Cr(CO)2⁻ + C6H6", "note": "The methods disagree on the spin of Cr(C6H6)(CO)2: the singlet is lower in B2GP-PLYP-D3(BJ), by up to 1.10 eV. The relaxed Cr(C6H6)(CO)2 is taken as the triplet in every method. The methods disagree on the spin of Cr(CO)2⁻: the sextet is lower in PBE0-D3(BJ) and r²SCAN-D4, by up to 0.20 eV. The relaxed Cr(CO)2⁻ is taken as the quartet in every method. Its own record has more doubts.", "ωB97M-V": 1.27, "PBE0-D3(BJ)": 1.18, "r²SCAN-D4": 1.51, "B2GP-PLYP-D3(BJ)": 1.55}, {"member": "e⁻ + Cr(C6H6)(CO)3 → Cr(CO)3⁻ + C6H6", "note": "The double hybrid lies 1.72 eV outside the other functionals' range for this value. Either side may be wrong, as where one determinant describes a species badly. The quartet of Cr(CO)3⁻ lies too close to its sextet to be sure of its spin.", "ωB97M-V": 1.56, "PBE0-D3(BJ)": 1.28, "r²SCAN-D4": 1.52, "B2GP-PLYP-D3(BJ)": 3.28}], "agreement": {"margin": 0.05, "all methods": {"on_each_member's_sign": {"agree": 3, "disagree": 0}, "on_each_pair's_order": {"agree": 2, "disagree": 0, "too_close_to_tell": 1}}, "PBE0-D3(BJ) against ωB97M-V": {"on_each_member's_sign": {"agree": 3, "disagree": 0}, "on_each_pair's_order": {"agree": 3, "disagree": 0}, "mean_difference": 0.00667, "mean_absolute_difference_as_percent_of_the_mean_size": 22.8, "mean_absolute_difference_in_changes_between_members_as_percent_of_their_mean_size": 32.4}, "r²SCAN-D4 against ωB97M-V": {"on_each_member's_sign": {"agree": 3, "disagree": 0}, "on_each_pair's_order": {"agree": 2, "disagree": 0, "too_close_to_tell": 1}, "mean_difference": 0.217, "mean_absolute_difference_as_percent_of_the_mean_size": 21.9, "mean_absolute_difference_in_changes_between_members_as_percent_of_their_mean_size": 23.7}, "B2GP-PLYP-D3(BJ) against ωB97M-V": {"on_each_member's_sign": {"agree": 3, "disagree": 0}, "on_each_pair's_order": {"agree": 3, "disagree": 0}, "mean_difference": 0.767, "mean_absolute_difference_as_percent_of_the_mean_size": 68.9, "mean_absolute_difference_in_changes_between_members_as_percent_of_their_mean_size": 69.6}}}]}